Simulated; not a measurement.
{"formula": "Ca2MnN3", "space_group": "Cmce", "property": "relaxed structure and formation energy", "method": {"name": "r²SCAN", "program": "dft", "known_error": "On compounds other than oxides and halides in our tests, it missed measured formation enthalpies by 0.06 eV per atom and volumes by 1.6% on average. Its competing phases and elements may have used any of our builds. Put on one zero, their energies agreed within 0.13 meV per atom in nine of ten, but about one magnetic run in fifty ended in another state."}, "notes": ["A learned potential took the relaxation's first steps, and DFT finished it. No distortion of lower symmetry was looked for, except any that an order of spins or orbitals brings, so the crystal may be unstable against one.", "The hull is built from a list of measured and predicted phases of these elements, in the same method. Most of those were relaxed by a learned potential and then loosely by DFT, which in a few left the potential's cell as it was.", "In our tests the cohesive energies of 22 transition metals missed by 0.4 eV per atom on average, and a compound carries its elements' errors in proportion.", "A label such as Ca1 counts that element's sites, in the structure's order.", "The formation energy is relative to fcc Ca, antiferromagnetic δ-Mn (lower in r²SCAN than its usual form) and N₂ molecules.", "The relaxed crystal is itself among the listed phases, one from the Materials Project.", "Its gap is called direct or indirect in the zone of the magnetic cell, which is twice as large as the crystal's primitive cell and folds its bands.", "r²SCAN can choose the wrong magnetic order, or give one to a crystal that really has none."], "caution": "Some of these results are doubtful; see the notes after them.", "structure": {"cell": {"a": 5.404, "b": 10.38, "c": 11.543}, "sites": [["Ca", "8f", 0, 0.049, 0.1455], ["Ca", "8f", 0, 0.1388, 0.5764], ["Mn", "8f", 0, 0.2482, 0.3384], ["N", "8e", 0.25, 0.2964, 0.25], ["N", "8f", 0, 0.0833, 0.3643], ["N", "8f", 0, 0.1567, 0.9619]], "relaxed_in": "r²SCAN", "before_relaxation": {"source": "a calculated one from the Materials Project", "space_group": "Cmce", "cell": {"a": 5.457, "b": 10.496, "c": 11.625}, "sites": [["Ca", "8f", 0, 0.0513, 0.1444], ["Ca", "8f", 0, 0.1394, 0.577], ["Mn", "8f", 0, 0.2459, 0.3391], ["N", "8e", 0.25, 0.2864, 0.25], ["N", "8f", 0, 0.0795, 0.3656], ["N", "8f", 0, 0.1566, 0.9613]]}}, "values": {"formation_energy_eV_per_atom": -0.979, "energy_above_hull_meV_per_atom": 0, "cohesive_energy_eV_per_atom": 4.61, "band_gap_eV": 0.54, "gap_is_direct": false, "least_direct_gap_eV": 0.55, "density_g_per_cm3": 3.63, "volume_Å3_per_atom": 13.49, "magnetic_order": "antiferromagnetic", "kind_of_order_is_decided_in_this_method": true, "net_moment_μB_per_formula_unit": 0.0, "dimensions_of_bonding": 3, "is_polar": false, "nearest_neighbours_Å": {"Mn–N": 1.73, "Ca–N": 2.4}, "neighbours": {"Ca1": "9 N (5 at 2.40 to 2.73 and 4 at 3.14 to 3.19 Å) and 2 Mn at 3.04 and 3.13 Å", "Ca2": "7 N at 2.41 to 2.74 Å [distorted CaN₇ pentagonal bipyramid]", "Mn": "4 N (1 at 1.73, 1 at 1.74 and 2 at 1.77 Å) [MnN₄ tetrahedron, angles 100 to 115°]", "N1": "2 Mn at 1.77 Å (147° apart) and 6 Ca (2 at 2.51, 2 at 3.14 and 2 at 3.19 Å)", "N2": "1 Mn at 1.74 Å and 5 Ca at 2.41 to 2.73 Å", "N3": "1 Mn at 1.73 Å and 5 Ca at 2.40 to 2.74 Å"}, "shortest_distances_of_other_pairs_Å": {"Ca–Mn": 2.97, "Ca–Ca": 3.34, "Mn–Mn": 3.39}, "lowest_mixture_of_other_formulas": [{"formula": "CaMnN2", "space_group": "R-3m", "share_of_atoms": 0.5, "formation_energy_eV_per_atom": -0.865, "structure_is_by_analogy": true}, {"formula": "Ca5MnN5", "space_group": "Pbcm", "share_of_atoms": 0.458, "formation_energy_eV_per_atom": -1.027, "structure_is_by_analogy": true}, {"formula": "N2", "space_group": "Pa-3", "share_of_atoms": 0.042, "formation_energy_eV_per_atom": -0.016, "structure_is_from": "the Materials Project"}], "energy_above_that_mixture_meV_per_atom": -75}, "notes_on_the_results": {"notes": ["Through its 9 N, Ca1 shares faces with 6 Ca and 2 Mn, edges with 5 Ca and 2 Mn, and corners with 10 Ca and 3 Mn. Through its 7 N, Ca2 shares faces with 4 Ca, edges with 5 Ca and 4 Mn, and corners with 8 Ca and 1 Mn. Through its 4 N, Mn shares faces with 2 Ca, edges with 6 Ca, and corners with 4 Ca and 2 Mn (Mn–N–Mn 147°).", "Another structure of this formula, one built by analogy with a form of Ca₂CrN₃, in space group P-1, lies 2 meV per atom below the crystal, which counts as a tie, and has nearly the same volume.", "Without a U, the gap in r²SCAN of a compound with moments on an open d shell can be several times too narrow."]}, "run_times": {"relaxation_and_ground_state": ["The learned potential PET-OMat, first guess at the structure, which DFT may not use (24 atoms): 10 s on 4 vCPUs (AMD EPYC).", "r²SCAN single point, 12 runs: from 16 s (24 atoms, 81 k-points, light settings) to 1.8 min (24 atoms, 81 k-points, spin-polarised, light settings) on 4 vCPUs, summing to 9.7 min.", "r²SCAN single point, 10 runs (spin-polarised): from 8 s (24 atoms, 81 k-points, light settings) to 36 s (24 atoms, 128 k-points) on 16 vCPUs, summing to 4.0 min.", "r²SCAN single point, 2 runs (48 atoms, spin-polarised): 4 s (72 k-points) and 4 s (54 k-points, light settings) on one H100 GPU.", "r²SCAN relaxation (24 atoms, 144 k-points, spin-polarised, 6 steps): 83 s on 4 vCPUs (Intel Xeon 6975P-C).", "r²SCAN relaxation, 2 runs (48 atoms, 36 k-points, spin-polarised, 6 steps): 5 s each on one H100 GPU.", "r²SCAN single point with band energies, 2 runs (48 atoms, 72 k-points, spin-polarised): 42 s (bands at 12 k-points) and 72 s (bands at 69 k-points) on 16 vCPUs (AMD EPYC).", "r²SCAN single point with band energies (48 atoms, 72 k-points, bands at 11 k-points, spin-polarised): 4 s on one H100 GPU.", "Together these used 2.3 vCPU-hours and 21 s of an H100."]}}